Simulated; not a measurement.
{"formula": "SrMnO3", "space_group": "C222_1", "property": "surface energy and band edges", "of": {"face": "(0 0 1)", "terminations": ["SrO, with O at 0.11 Å and Mn at 1.25 Å beneath it as cut", "O, with Mn at 1.14 Å beneath it as cut"]}, "method": {"name": "r²SCAN+U (U = 1.7 eV on Mn) on a slab, with HSE06 for the band edges that are marked so", "program": "dft", "known_error": "Magnets with a gap are untested, and on ten faces of other crystals ionisation energies were on average 0.8 eV too low in r²SCAN and 0.4 eV off in HSE06, and up to 1.7 and 1.1 too low. No slab in those tests had a U."}, "notes": ["The slab was started in the crystal's magnetic order, and no other was tried at the face.", "The band edges are the crystal's own, and leave out the face's states in the gap, which either side may hold.", "The moments are sizes, for each element's outermost atoms, however deep those lie. Each is within a sphere whose radius is about 0.4 of its atom's shortest bond, so a change in that bond at the face changes the value by that alone.", "The cut breaks 31.1 Sr–O (2.58 to 2.98 Å) and 11.7 Mn–O (1.90 to 1.91 Å) bonds per nm², for the two new faces together.", "The slab's two sides differ, so its energy and stress are their means, and any pair of numbers is in the order of the terminations.", "With a U, the d or f electrons at a face may have several states, and no other was sought.", "The slab is bare and stoichiometric. A learned potential (PET-OMat) chose its cut and starting positions, from which r²SCAN+U relaxed it, with its middle held. A reconstruction may have been missed.", "The remaining notes are on the crystal's structure and ground state.", "In our tests on oxides, the gap in r²SCAN with a U missed measured ones by 0.5 eV on average, and was about as often too wide as too narrow.", "r²SCAN+U can choose the wrong magnetic order, or give one to a crystal that really has none."], "caution": "Some of these results are doubtful; see the notes after them.", "structure": {"cell": {"a": 5.452, "b": 9.434, "c": 9.085}, "sites": [["Sr", "4a", 0.0167, 0, 0], ["Sr", "4b", 0, 0.3359, 0.25], ["Mn", "8c", 0.0156, 0.3329, 0.887], ["O", "4a", 0.5344, 0, 0], ["O", "4b", 0, 0.8193, 0.25], ["O", "8c", 0.2153, 0.2498, 0.4867], ["O", "8c", 0.227, 0.4086, 0.7382]], "relaxed_in": "r²SCAN+U (U = 1.7 eV on Mn)", "starting_structure": "a calculated one from the Materials Project", "slab": {"atoms": 60, "thickness_A": 27.3, "surface_cell": {"a": 5.45, "b": 5.45, "gamma": 119.9}}}, "values": {"mean_surface_energy_J_per_m2": 1.72, "ionisation_energy_eV": [4.6, 8.09], "electron_affinity_eV": [2.21, 5.7], "ionisation_energy_hse06_eV": [5.35, 8.87], "electron_affinity_hse06_eV": [1.8, 5.32], "filled_surface_states_above_valence_top_eV": 1.23, "empty_surface_states_below_conduction_bottom_eV": 0.38, "mean_tensile_surface_stress_averaged_over_directions_N_per_m": -0.2, "outer_atoms_move_out_from_slab_middle_A": [{"Sr": -0.11, "O": -0.22}, {"O": 0.18}], "moment_within_spheres_of_topmost_atoms_μB": [{"Mn": 2.38}, {"Mn": 2.26}], "their_moment_within_spheres_in_the_crystal_μB": [{"Mn": 2.51}, {"Mn": 2.51}]}, "ground_state": {"method": "r²SCAN+U", "program": "dft", "energy_above_hull_meV_per_atom": 0, "magnetic_order": "antiferromagnetic"}, "notes_on_the_results": {"notes": ["Relaxing moves O atoms by up to 1.2 Å, so the values are of a face that has rearranged, and may no longer end as it was cut.", "Another cut of this face gives 1.54 J/m²."]}, "run_times": {"this_property": ["The learned potential PET-OMat, first guess at the structure, which DFT may not use (20 atoms): 10 s on 4 vCPUs (Intel Xeon).", "The learned potential PET-OMat, screening and relaxations of candidate slabs, 4 runs: from 1.8 min (at most 96 atoms, 1 face) to 5.2 min (at most 200 atoms, 1 face) on 16 vCPUs, summing to 14 min.", "r²SCAN+U relaxation in a fixed cell, 8 runs (spin-polarised, cell with vacuum): from 71 s (60 atoms, 6 k-points, 6 steps) to 4.0 min (120 atoms, 6 k-points, 6 steps) on 16 vCPUs (AMD EPYC), summing to 18 min.", "r²SCAN+U single point, 17 runs (spin-polarised): from 11 s (20 atoms, 72 k-points) to 4.3 min (120 atoms, 12 k-points, cell with vacuum) on 16 vCPUs, summing to 23 min.", "r²SCAN+U single point (20 atoms, 48 k-points, spin-polarised): 33 s on 4 vCPUs (AMD EPYC).", "r²SCAN+U single point with band energies, 4 runs (spin-polarised, cell with vacuum): from 4.4 min (100 atoms, 12 k-points, bands at 18 k-points) to 8.6 min (120 atoms, 12 k-points, bands at 22 k-points) on 16 vCPUs (AMD EPYC), summing to 23 min.", "r²SCAN+U single point with band energies (20 atoms, 32 k-points, bands at 1 k-point, spin-polarised): 26 s on 4 vCPUs (AMD EPYC).", "HSE06 single point with band energies (20 atoms, 32 k-points, bands at 1 k-point, spin-polarised): 76 s on 16 vCPUs (AMD EPYC).", "HSE06 single point, 4 runs (spin-polarised, cell with vacuum): from 2.3 min (40 atoms, 9 k-points) to 7.0 min (80 atoms, 6 k-points) on 16 vCPUs (AMD EPYC), summing to 17 min.", "Together these used 26 vCPU-hours.", "These runs were for 4 cuts of its faces together."]}}